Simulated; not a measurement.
{"formula": "VNi12Ge3", "space_group": "P4/mmm", "property": "plasma frequency and Fermi velocity", "method": {"name": "r²SCAN", "program": "The DFT code and BoltzTraP2 26.3.1", "known_error": "In our tests on 28 metals, its plasma frequencies missed the measured ones by 13% in the median and were mostly too high, most of all in the magnets Fe and FeSn, at 1.7 and 2.6 times the measured."}, "notes": ["BoltzTraP2 interpolated the bands from 784 irreducible k-points. The sums over the Fermi surface are at 300 K, without spin–orbit coupling. The plasma frequency is Drude's, unscreened. All electrons are taken to have one mean free path λ, which isn't calculated. Correlations that make electrons heavier are left out."], "values": {"plasma_frequency_eV": 1.99, "rms_fermi_velocity_1e5_m_per_s": 2.5, "resistivity_times_mean_free_path_1e-16_ohm_m2": 32.4, "lowest_plasma_frequency_eV": 1.28, "highest_plasma_frequency_eV": 2.26, "resistivity_times_mean_free_path_along_best_axis_1e-16_ohm_m2": 24.8, "resistivity_times_mean_free_path_along_worst_axis_1e-16_ohm_m2": 83.8}, "structure": {"cell": {"a": 3.53, "c": 14.098}, "sites": [["V", "1a", 0, 0, 0], ["Ni", "1c", 0.5, 0.5, 0], ["Ni", "1d", 0.5, 0.5, 0.5], ["Ni", "2h", 0.5, 0.5, 0.2482], ["Ni", "4i", 0, 0.5, 0.1217], ["Ni", "4i", 0, 0.5, 0.3743], ["Ge", "1b", 0, 0, 0.5], ["Ge", "2g", 0, 0, 0.2513]], "relaxed_in": "r²SCAN", "starting_structure": "a calculated one from the Alexandria database"}, "ground_state": {"method": "r²SCAN", "program": "dft", "energy_above_hull_meV_per_atom": 1, "magnetic_order": "none"}, "notes_on_the_results": {"notes": ["The plasma frequency is 2.26 eV in the ab plane and 1.28 along c, with a root mean square of 1.99. On their own k-mesh, these sums have 0.27 states per eV and atom at the Fermi level.", "The resistivity times λ is 24.8 × 10⁻¹⁶ Ω m² in the ab plane and 83.8 along c, with a harmonic mean of 32.4."]}, "run_times": {"this_property": ["r²SCAN single point with band energies, 8 runs (16 atoms, 256 k-points): from 12 s (bands at 57 k-points) to 70 s (bands at 320 k-points) on 16 vCPUs, summing to 4.3 min.", "BoltzTraP2, band interpolation and Boltzmann transport, 4 runs (16 atoms, 12 bands): from 4 s (57 irreducible k-points) to 8 s (784 irreducible k-points) on 4 vCPUs (Intel Xeon), summing to 20 s.", "Together these used 70 vCPU-minutes."]}}